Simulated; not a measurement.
{"formula": "SrLa3O4Se3", "space_group": "Amm2", "property": "relaxed structure and formation energy", "method": {"name": "r²SCAN", "program": "dft", "known_error": "On oxides and halides in our tests, it missed measured formation enthalpies by 0.07 eV per atom and volumes by 1% on average. Its competing phases and elements may have used one too. Put on one zero, their energies agreed within 0.13 meV per atom in nine of ten, but about one magnetic run in fifty ended in another state."}, "notes": ["A learned potential took the relaxation's first steps, and DFT finished it. No distortion of lower symmetry was looked for, except any that an order of spins or orbitals brings, so the crystal may be unstable against one.", "The hull is built from a list of measured and predicted phases of these elements, in the same method. Most of those were relaxed by a learned potential and then loosely by DFT, which in a few left the potential's cell as it was.", "The states at the Fermi level are averaged over about 0.1 eV.", "A label such as La1 counts that element's sites, in the structure's order.", "Our list of phases has no other structure of this formula, so none was compared."], "values": {"formation_energy_eV_per_atom": -2.89, "energy_above_hull_meV_per_atom": 46, "cohesive_energy_eV_per_atom": 5.85, "band_gap_eV": 0.0, "states_at_fermi_level_per_eV_per_atom": 0.15, "unenhanced_sommerfeld_coefficient_mJ_per_K2_per_mol_of_atoms": 0.34, "density_g_per_cm3": 5.62, "volume_Å3_per_atom": 21.64, "magnetic_order": "none", "dimensions_of_bonding": 3, "is_polar": true, "nearest_neighbours_Å": {"La–O": 2.27, "Sr–O": 2.45, "Se–Se": 2.69}, "neighbours": {"Sr": "4 O (2 at 2.45 and 2 at 2.46 Å) and 2 Se at 3.30 Å [4 more Se at 3.94 Å]", "La1 and La2": "4 O at 2.27 to 2.42 Å and 4 Se at 3.33 to 3.50 Å", "O1": "2 La at 2.27 Å and 2 Sr at 2.45 Å", "O2": "4 La (2 at 2.37 and 2 at 2.42 Å)", "O3": "3 La (1 at 2.30 and 2 at 2.38 Å) and 1 Sr at 2.46 Å", "Se1": "2 Se at 2.69 Å (158° apart), 2 Sr at 3.30 Å and 4 La at 3.50 Å", "Se2": "2 Se at 2.69 and 2.90 Å (169° apart) and 4 La (2 at 3.33 and 2 at 3.34 Å)"}, "shortest_distances_of_other_pairs_Å": {"La–La": 3.74, "Sr–La": 3.74}, "lowest_mixture_of_other_formulas": [{"formula": "La4O4Se3", "space_group": "Amm2", "share_of_atoms": 0.667, "formation_energy_eV_per_atom": -3.128, "structure_is_from": "the Materials Project"}, {"formula": "SrSe", "space_group": "Fm-3m", "share_of_atoms": 0.131, "formation_energy_eV_per_atom": -2.376, "structure_is_from": "the Materials Project"}, {"formula": "SrSeO3", "space_group": "P2_1/m", "share_of_atoms": 0.126, "formation_energy_eV_per_atom": -2.052, "structure_is_from": "the Materials Project"}, {"formula": "La2O3", "space_group": "P-3m1", "share_of_atoms": 0.076, "formation_energy_eV_per_atom": -3.683, "structure_is_from": "the Materials Project"}], "energy_above_that_mixture_meV_per_atom": 46}, "structure": {"cell": {"a": 8.19, "b": 4.213, "c": 13.794}, "sites": [["Sr", "2a", 0, 0, 0], ["La", "2b", 0.5, 0, 0.0099], ["La", "4c", 0.2407, 0, 0.673], ["O", "2a", 0, 0, 0.5911], ["O", "2b", 0.5, 0, 0.5967], ["O", "4c", 0.2567, 0, 0.0932], ["Se", "2a", 0, 0, 0.316], ["Se", "4c", 0.3228, 0, 0.3537]], "relaxed_in": "r²SCAN", "before_relaxation": {"source": "a calculated one, made by putting other elements into a structure from the Materials Project or the Crystallography Open Database and relaxing it with the learned potential PET-OMat", "space_group": "Amm2", "cell": {"a": 8.309, "b": 4.197, "c": 13.758}, "sites": [["Sr", "2a", 0, 0, 0], ["La", "2b", 0.5, 0, 0.0108], ["La", "4c", 0.2401, 0, 0.6744], ["O", "2a", 0, 0, 0.5949], ["O", "2b", 0.5, 0, 0.5992], ["O", "4c", 0.257, 0, 0.0922], ["Se", "2a", 0, 0, 0.3196], ["Se", "4c", 0.3323, 0, 0.3515]]}}, "notes_on_the_results": {"notes": ["Through its 4 O and 2 Se, Sr shares edges with 2 Sr and 6 La, and corners with 6 La. Through its 4 O and 4 Se, La1 shares faces with 2 La, edges with 6 La, and corners with 2 Sr and 4 La. Through its 4 O and 4 Se, La2 shares faces with 3 La, edges with 3 Sr and 3 La, and corners with 2 Sr and 5 La.", "The formation energy is relative to fcc Sr (ferromagnetic in r²SCAN, unlike the real metal; the moments lower that metal by about 8 meV per Sr atom), double hcp La, O₂ molecules and trigonal Se.", "No lower state came from starting with parallel spins. The first, coarse run had moments, which died in the relaxation."]}, "run_times": {"relaxation_and_ground_state": ["r²SCAN single point, 5 runs (11 atoms): from 27 s (144 k-points, light settings) to 47 s (400 k-points) on 4 vCPUs (AMD EPYC), summing to 2.7 min.", "r²SCAN relaxation, 3 runs (11 atoms): from 25 s (400 k-points, 5 steps) to 31 s (162 k-points, spin-polarised, 6 steps) on 16 vCPUs (AMD EPYC), summing to 87 s.", "r²SCAN single point with band energies (11 atoms, 240 k-points, bands at 168 k-points): 25 s on 16 vCPUs (AMD EPYC).", "Together these used 41 vCPU-minutes."]}}